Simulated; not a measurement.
{"formula": "Ni3P", "space_group": "I-4", "property": "barrier to an atom's migration", "of": {"atom": "Ni", "mechanism": "interstitial", "path": "the easiest"}, "method": {"name": "a search for hops in the learned potential PET-MAD, which gave no path to be calculated in r²SCAN", "program": "UPET 0.3.1 and ASE 3.30", "known_error": "For self-interstitials in our tests, plain r²SCAN was within 0.06 eV of the measured barrier in four pure metals, and 0.8 eV above it in platinum."}, "notes": ["The search ran in the learned potential PET-MAD, in a supercell of 48 atoms that repeats every 8.9 Å, with the crystal's lattice held. The interstitial and its saddles were then relaxed again in a cell of 288 atoms (15.4 Å), whose energies are given.", "Within one search, any second potential only recalculates the energies, with no atom moved, and its figures aren't given here."], "caution": "Some of these results are doubtful; see the notes after them.", "values": {"barrier_eV": null}, "structure": {"cell": {"a": 8.866, "c": 4.328}, "sites": [["Ni", "8g", 0.0327, 0.1344, 0.2264], ["Ni", "8g", 0.0768, 0.6118, 0.0084], ["Ni", "8g", 0.1675, 0.7204, 0.4953], ["P", "8g", 0.0487, 0.2149, 0.7309]], "relaxed_in": "r²SCAN", "starting_structure": "a measured one from the Crystallography Open Database"}, "ground_state": {"method": "r²SCAN", "program": "dft", "energy_above_hull_meV_per_atom": 0, "magnetic_order": "none"}, "notes_on_the_results": {"notes": ["No barrier is given, since in the learned potential PET-MAD the extra Ni takes a site of P and pushes that atom out, which would then move on in its place.", "The interstitial can rest in several forms. Form A is a pair of Ni atoms 2.40 Å apart that share one Ni2 site (1 atom of P has moved 2.2 Å). Form B, which is 0.19 eV higher, is a pair of Ni atoms 2.16 Å apart that share one Ni2 site. Form C, which is 0.74 eV higher, is a pair of Ni atoms 2.10 Å apart that share one Ni2 site. Form D, which is 0.19 eV higher, is at (0.50, 0.00, 0.25), with 4 P at 2.56 Å and 4 Ni at 2.14 Å.", "Energies are counted from the interstitial's lowest form. The interstitial's lowest hops are one from form B to form B, in which 3 atoms move together, by 1.34, 1.34 and 0.77 Å, with its saddle at 0.23 eV; one from form B to form C, in which 3 atoms move together, by 1.80, 1.34 and 0.83 Å, at 0.74 eV; one from form B to form C, in which 3 atoms move together, by 1.81, 1.34 and 1.31 Å, at 0.82 eV; one from form B to form B, in which 4 atoms move together, by 2.14, 1.62, 0.82 and 0.82 Å, at 0.86 eV; one from form B to form C, in which 3 atoms move together, by 1.69, 1.34 and 1.31 Å, at 0.88 eV (0.72 in the smaller cell). Of 40 candidate hops, 17 were followed to a saddle, and 5 of those proved to be several hops in a row.", "As the potential relaxes them, without DFT, the hops that it followed to a saddle cross the crystal along c at 0.82 eV, which fails a check and may be far off. That figure doesn't count as a value. Halfway along, and roughly relaxed by the potential in the smaller cell, 2 hops whose saddles weren't reached lie at 0.27 eV and 0.40 eV. The search broke down there, so that is no result. Their bands had their highest images at 25.65 eV and 33.05 eV when given up, which is no result either. Every barrier, place, length and energy here, but the perfect crystal's, comes from structures that the learned potential relaxed and DFT didn't.", "In hindsight, the atoms don't move in step in the hop whose moves are 1.80, 1.34 and 0.83 Å, though they're said to move together. At the top of its path, at least one of them has under a third of the fastest one's pace, for the length of its move."]}, "run_times": {"this_property": ["The learned potential PET-MAD, relaxations and nudged elastic bands for an interstitial's hops (49 atoms, at least 17 paths, minima and saddles relaxed again with 289 atoms): 43 min on 16 vCPUs (AMD EPYC)."]}}